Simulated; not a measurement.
{"formula": "RbZn4As2P", "space_group": "P4/mmm", "property": "phonon spectrum", "method": {"name": "harmonic phonons by finite displacements in r²SCAN", "program": "The DFT code for the forces and phonopy 4.13 for the interpolation, with our own scripts for the force constants and sums", "known_error": "In our tests of r²SCAN on insulators without moments, the highest optical frequency at Γ, without any longitudinal shift, was typically 1.3% from the measured one (91 crystals) and the entropy at 298 K 1.2% (62), with nine in ten within about 6 and 4%, but one soft polar mode was 30% too low."}, "notes": ["The force constants are from frozen waves at 6 distinct wavevectors, on a superlattice that is at least 8 Å across. The softest waves were calculated again with more k-points.", "On a superlattice under 10 Å across the displacements may be off by 5% or more, since it has few of the long waves on which they rest.", "The sums over the modes are given whether or not the crystal survives to each temperature, and leave out anharmonicity and thermal expansion.", "An instability between the calculated wavevectors could be missed, as could a weak one to a uniform strain.", "The Debye temperature is that of a Debye spectrum with the same mean frequency, and can lie far from the usual one, which rests on the sound waves.", "The dispersion's lines are in the reciprocal axes of the conventional cell, and run from Γ up to the wave that doubles the primitive cell. A point with * is interpolated, which is least sure for the lowest branches, and can make a real mode imaginary. On a superlattice under 10 Å across, a low mode with * can be off by half or more, as one was in our test of HfVGe. Without the LO–TO splitting, its longitudinal modes may be too low at ζ = 0, and any interpolated point is less sure."], "caution": "Some of these results are doubtful; see the notes after them.", "structure": {"cell": {"a": 4.107, "c": 10.291}, "sites": [["Rb", "1a", 0, 0, 0], ["Zn", "4i", 0, 0.5, 0.3485], ["As", "2h", 0.5, 0.5, 0.2138], ["P", "1b", 0, 0, 0.5]], "relaxed_in": "r²SCAN", "starting_structure": "a calculated one, made by putting other elements into a structure from the Materials Project or the Crystallography Open Database and relaxing it with the learned potential PET-OMat"}, "values": {"has_imaginary_modes": false, "highest_frequency_cm-1": 297, "optical_frequencies_at_gamma_cm-1": [48, 48, 56, 56, 65, 65, 75, 100, 105, 105, 107, 107, 108, 132, 209, 209, 210, 210, 216, 236, 285], "frequencies_at_zone_boundary_cm-1": {"M": [21, 58, 62, 62, 72, 72, 72, 77, 77, 91, 118, 136, 137, 138, 176, 189, 189, 197, 197, 237, 244, 246, 246, 246], "A": [21, 59, 64, 64, 69, 69, 72, 79, 79, 93, 118, 135, 137, 138, 176, 189, 189, 197, 197, 240, 240, 246, 246, 247], "Z": [22, 22, 40, 40, 41, 55, 55, 67, 67, 69, 100, 106, 106, 106, 106, 116, 132, 209, 209, 210, 210, 222, 235, 297], "X": [45, 46, 51, 52, 61, 70, 70, 77, 86, 100, 100, 110, 129, 135, 137, 147, 186, 206, 207, 212, 227, 228, 258, 261], "R": [47, 49, 52, 55, 60, 70, 70, 70, 76, 100, 108, 110, 129, 134, 137, 149, 188, 206, 206, 212, 226, 230, 259, 259]}, "dispersion_cm-1": {"(ζ, 0, 0)": {"ζ = 0": [0, 0, 0, 48, 48, 56, 56, 65, 65, 75, 100, 105, 105, 107, 107, 108, 132, 209, 209, 210, 210, 216, 236, 285], "ζ = 1/8*": [19, 22, 41, 51, 56, 58, 62, 66, 79, 80, 95, 103, 105, 110, 110, 124, 147, 206, 208, 210, 210, 218, 235, 281], "ζ = 1/4*": [37, 41, 54, 56, 60, 61, 69, 70, 84, 93, 93, 106, 108, 118, 122, 136, 199, 200, 208, 208, 210, 222, 232, 271], "ζ = 3/8*": [46, 49, 50, 55, 60, 64, 72, 79, 82, 98, 98, 109, 124, 126, 139, 141, 191, 207, 207, 210, 226, 229, 245, 262], "ζ = 1/2": [45, 46, 51, 52, 61, 70, 70, 77, 86, 100, 100, 110, 129, 135, 137, 147, 186, 206, 207, 212, 227, 228, 258, 261]}, "(ζ, ζ, 0)": {"ζ = 0": [0, 0, 0, 48, 48, 56, 56, 65, 65, 75, 100, 105, 105, 107, 107, 108, 132, 209, 209, 210, 210, 216, 236, 285], "ζ = 1/8*": [26, 34, 54, 57, 60, 61, 65, 77, 77, 83, 90, 109, 109, 110, 115, 144, 148, 204, 208, 208, 211, 220, 234, 277], "ζ = 1/4*": [52, 59, 61, 62, 68, 69, 74, 75, 76, 98, 105, 115, 119, 128, 139, 195, 195, 195, 203, 204, 206, 229, 235, 261], "ζ = 3/8*": [43, 59, 63, 68, 70, 71, 72, 73, 78, 99, 117, 129, 132, 133, 166, 192, 193, 195, 198, 234, 235, 236, 241, 250], "ζ = 1/2": [21, 58, 62, 62, 72, 72, 72, 77, 77, 91, 118, 136, 137, 138, 176, 189, 189, 197, 197, 237, 244, 246, 246, 246]}, "(0, 0, ζ)": {"ζ = 0": [0, 0, 0, 48, 48, 56, 56, 65, 65, 75, 100, 105, 105, 107, 107, 108, 132, 209, 209, 210, 210, 216, 236, 285], "ζ = 1/8*": [7, 7, 15, 47, 47, 56, 56, 66, 66, 74, 100, 105, 105, 106, 106, 109, 132, 209, 209, 210, 210, 217, 236, 287], "ζ = 1/4*": [14, 14, 28, 45, 45, 56, 56, 66, 66, 73, 100, 105, 105, 106, 106, 112, 132, 209, 209, 210, 210, 219, 235, 292], "ζ = 3/8*": [20, 20, 37, 42, 42, 55, 55, 66, 66, 70, 100, 106, 106, 106, 106, 115, 132, 209, 209, 210, 210, 221, 235, 296], "ζ = 1/2": [22, 22, 40, 40, 41, 55, 55, 67, 67, 69, 100, 106, 106, 106, 106, 116, 132, 209, 209, 210, 210, 222, 235, 297]}}, "density_of_states": {"bin_width_cm-1": 20, "percent_of_modes": [0, 2, 11, 22, 8, 9, 9, 3, 2, 7, 11, 9, 4, 2, 1]}, "mean_frequency_cm-1": 133, "mean_frequency_by_element_cm-1": {"Rb": 65, "Zn": 123, "As": 152, "P": 203}, "debye_temperature_of_the_mean_frequency_K": 255, "widest_gap_cm-1": 0, "zero_point_energy_meV_per_atom": 24.7, "vibrational_free_energy_meV_per_atom": {"50 K": 24, "100 K": 18, "200 K": -8, "298 K": -44, "600 K": -200, "1000 K": -466}, "vibrational_entropy_J_per_K_mol_atoms": {"50 K": 6.5, "100 K": 16.6, "200 K": 31.0, "298 K": 40.3, "600 K": 57.4, "1000 K": 70.0}, "isochoric_heat_capacity_J_per_K_mol_atoms": {"50 K": 10.7, "100 K": 18.2, "200 K": 22.8, "298 K": 23.9, "600 K": 24.7, "1000 K": 24.8}, "isochoric_specific_heat_at_298_K_J_per_g_K": 0.362, "mean_on_site_force_constant_N_per_m": {"Rb": 23, "Zn": 72, "As": 122, "P": 83}, "rms_displacement_along_one_axis_at_298_K_Å": {"Rb": 0.153, "Zn": 0.13, "As": 0.11, "P": 0.119}, "rms_displacement_along_one_axis_at_0_K_Å": {"Rb": 0.056, "Zn": 0.052, "As": 0.045, "P": 0.058}, "rms_displacement_by_axis_at_298_K_Å": {"Rb": {"c": 0.156, "perpendicular to c": 0.152}, "Zn": {"c": 0.141, "perpendicular to c": 0.124}, "As": {"c": 0.109, "perpendicular to c": 0.11}, "P": {"c": 0.106, "perpendicular to c": 0.125}}}, "ground_state": {"method": "r²SCAN", "program": "dft", "energy_above_hull_meV_per_atom": 0, "magnetic_order": "none"}, "notes_on_the_results": {"notes": ["With so small a gap the electrons are smeared by 0.15 eV, as a metal's are, which can put some of them across it.", "The band gap in r²SCAN is too small for Born charges, so the LO–TO splitting is left out near Γ, and the top of each band of modes may be too low. So may the highest frequency, and any gap between the bands may be too wide or not be real.", "The zone's boundary is listed only where a wave doubles the cell. The softest mode there has 100% of its kinetic energy on Zn, and moves the atoms mostly perpendicular to c. Zn moves furthest.", "The spectrum has no gap wider than 6 cm⁻¹.", "The remaining notes are on the crystal's structure and ground state.", "In r²SCAN, a gap as narrow as this crystal's is often half the real one, or less."]}, "run_times": {"this_property": ["r²SCAN single point, 2 runs (8 atoms): 30 s (576 k-points) and 41 s (1,152 k-points) on 4 vCPUs (Intel Xeon).", "r²SCAN single point, 33 runs: from 22 s (8 atoms, 576 k-points) to 3.8 min (16 atoms, 576 k-points) on 16 vCPUs (Intel Xeon), summing to 39 min.", "phonopy, phonon spectrum and thermal properties from given force constants (8 atoms): 1 s on 4 vCPUs (AMD EPYC).", "phonopy, phonon density of states from given force constants (8 atoms): 1 s on 4 vCPUs (AMD EPYC).", "phonopy, phonon dispersion from given force constants (8 atoms): 1 s on 4 vCPUs (AMD EPYC).", "Together these used 11 vCPU-hours."]}}